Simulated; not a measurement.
{"material": "amorphous Dy₀.₆In₀.₄O₁.₅ on 4H-SiC", "family": "amorphous insulators on GaN and silicon carbide", "design": {"channel": "4H-SiC", "host": "Dy", "guest": "In", "share": 0.4, "nitrogen": 0}, "what": "one periodic stack of amorphous Dy₀.₆In₀.₄O₁.₅ and 4H-SiC(0001), with two interfaces", "formula": "Dy24In16C120H24O72Si120", "method": "Quenched from the melt with the learned potential PET-MAD, and partly relaxed in r²SCAN (our DFT code) with the channel's inner planes held. The barriers use this stack's line-up, HSE06 edges for the channel, and dielectric-dependent PBE0 edges for the vibrating glass. The channel is two mirrored halves, whose backs are capped with hydrogen and face each other across a gap.", "check_against_measurements": {"summary": "Barriers for holes were compared with 18 photoemission values from three groups, mostly of simple oxides on GaN. A change of insulator within one group's values was 0.63 eV off, against 1.03 eV for predicting no change, but among the metal oxides alone it was hardly better than predicting no change. Barriers for electrons failed the same check (1.6 eV off, no better than no change), and oxynitrides, the interface's own dipole and the other properties are unchecked.", "properties": {"barrier for holes": {"bar": "missed, with an error in a change of 0.63 eV, where 0.5 was allowed and predicting no change gives 1.03", "least_change_taken_as_resolved": "0.65 eV"}}, "failed": {"barrier for electrons": "an error in a change of 1.63 eV, against a bar of 0.50 and 1.60 for predicting no change"}}, "known_limit": "Against 12 measured cases on GaN and SiC, ten of this method's conduction edges were within about 0.8 eV, as often high as low. MgO's was about 3 eV too low, and that of an oxide of Al and Ti 1.5 eV too high. So a change in the barrier for electrons between insulators was no better than predicting none. Where our DFT code holds a lanthanide's 4f shell in the core, it uses pslibrary's PAW files with an added f projector. That projector was set by agreement with VASP, so a repeat in VASP isn't wholly independent.", "caveats": ["The learned potential treated Dy as Y. DFT has Dy with its 4f shell in the core, so the edges leave out any 4f levels.", "By our own rule, a cell is partly crystallised if its cations' strongest Bragg peak is over half a perfect crystal's. Glassy ones have 0.15 to 0.4 of it, and some lie between.", "The hybrid's gaps of these glasses can miss those of real films by about 2 eV either way. Silica's is 9.9 eV against a measured 8.9 (Afanas'ev and Stesmans, 2000), and MgO's barriers on GaN are 2.3 eV for holes and 0.1 for electrons, against a measured 1.2 and 2.8 (Supardan and colleagues, 2019)."], "quench_ps": 13.8, "partly_crystallised": false, "strongest_bragg_peak_of_the_cations": 0.465, "barriers_ev": {"electrons": -1.02, "holes": 1.953}, "r2scan_gap_at_one_k_point_ev": 0.024, "largest_force_left_ev_angstrom": 0.083, "structure_from_learned_potential": {"lattice_angstrom": [[9.228, 5.328, 0.0], [-9.228, 5.328, 0.0], [0.0, 0.0, 46.838]], "sites_fractional": [["Si", 0.9934, 0.5017, 0.5857], ["Si", 0.1602, 0.8316, 0.5872], ["Si", 0.9963, 0.0016, 0.5855], ["Si", 0.1606, 0.338, 0.5829], ["Si", 0.3301, 0.6673, 0.5863], ["Si", 0.3288, 0.1699, 0.5857], ["Si", 0.4994, 0.5044, 0.5835], ["Si", 0.665, 0.8337, 0.5864], ["Si", 0.4971, 0.9997, 0.5866], ["Si", 0.6618, 0.3358, 0.586], ["Si", 0.8299, 0.6696, 0.5864], ["Si", 0.8325, 0.1697, 0.5857], ["C", 0.1629, 0.6674, 0.5723], ["C", 0.3295, 0.0008, 0.5734], ["C", 0.1637, 0.1695, 0.5716], ["C", 0.3313, 0.5026, 0.5709], ["C", 0.4983, 0.8347, 0.5725], ["C", 0.4955, 0.334, 0.5713], ["C", 0.6663, 0.67, 0.5713], ["C", 0.8301, 0.0014, 0.5719], ["C", 0.6633, 0.1674, 0.5726], ["C", 0.8285, 0.5023, 0.572], ["C", 0.9974, 0.8343, 0.5722], ["C", 0.9944, 0.3363, 0.5709], ["Si", 0.1659, 0.6669, 0.5321], ["Si", 0.3325, 0.9998, 0.5323], ["Si", 0.1664, 0.1669, 0.5315], ["Si", 0.3331, 0.5008, 0.5312], ["Si", 0.4999, 0.8338, 0.5321], ["Si", 0.4992, 0.3331, 0.5314], ["Si", 0.6672, 0.6677, 0.5314], ["Si", 0.8324, 1.0, 0.5318], ["Si", 0.666, 0.1665, 0.5321], ["Si", 0.8325, 0.5006, 0.5319], ["Si", 0.9995, 0.833, 0.532], ["Si", 0.9986, 0.3339, 0.5311], ["C", 0.1667, 0.5, 0.518], ["C", 0.3333, 0.8333, 0.518], ["C", 0.1667, 1.0, 0.518], ["C", 0.3333, 0.3333, 0.518], ["C", 0.5, 0.6667, 0.518], ["C", 0.5, 0.1667, 0.518], ["C", 0.6667, 0.5, 0.518], ["C", 0.8333, 0.8333, 0.518], ["C", 0.6667, 1.0, 0.518], ["C", 0.8333, 0.3333, 0.518], ["C", 0.0, 0.6667, 0.518], ["C", 0.0, 0.1667, 0.518], ["Si", 0.1667, 0.5, 0.4776], ["Si", 0.3333, 0.8333, 0.4776], ["Si", 0.1667, 1.0, 0.4776], ["Si", 0.3333, 0.3333, 0.4776], ["Si", 0.5, 0.6667, 0.4776], ["Si", 0.5, 0.1667, 0.4776], ["Si", 0.6667, 0.5, 0.4776], ["Si", 0.8333, 0.8333, 0.4776], ["Si", 0.6667, 1.0, 0.4776], ["Si", 0.8333, 0.3333, 0.4776], ["Si", 0.0, 0.6667, 0.4776], ["Si", 0.0, 0.1667, 0.4776], ["C", 0.1667, 0.6667, 0.4641], ["C", 0.3333, 0.0, 0.4641], ["C", 0.1667, 0.1667, 0.4641], ["C", 0.3333, 0.5, 0.4641], ["C", 0.5, 0.8333, 0.4641], ["C", 0.5, 0.3333, 0.4641], ["C", 0.6667, 0.6667, 0.4641], ["C", 0.8333, 0.0, 0.4641], ["C", 0.6667, 0.1667, 0.4641], ["C", 0.8333, 0.5, 0.4641], ["C", 0.0, 0.8333, 0.4641], ["C", 0.0, 0.3333, 0.4641], ["Si", 0.1667, 0.6667, 0.4238], ["Si", 0.3333, 0.0, 0.4238], ["Si", 0.1667, 0.1667, 0.4238], ["Si", 0.3333, 0.5, 0.4238], ["Si", 0.5, 0.8333, 0.4238], ["Si", 0.5, 0.3333, 0.4238], ["Si", 0.6667, 0.6667, 0.4238], ["Si", 0.8333, 0.0, 0.4238], ["Si", 0.6667, 0.1667, 0.4238], ["Si", 0.8333, 0.5, 0.4238], ["Si", 0.0, 0.8333, 0.4238], ["Si", 0.0, 0.3333, 0.4238], ["C", 1.0, 0.5, 0.4105], ["C", 0.1667, 0.8333, 0.4105], ["C", 0.0, 0.0, 0.4105], ["C", 0.1667, 0.3333, 0.4105], ["C", 0.3333, 0.6667, 0.4105], ["C", 0.3333, 0.1667, 0.4105], ["C", 0.5, 0.5, 0.4105], ["C", 0.6667, 0.8333, 0.4105], ["C", 0.5, 1.0, 0.4105], ["C", 0.6667, 0.3333, 0.4105], ["C", 0.8333, 0.6667, 0.4105], ["C", 0.8333, 0.1667, 0.4105], ["Si", 1.0, 0.5, 0.3701], ["Si", 0.1667, 0.8333, 0.3701], ["Si", 0.0, 0.0, 0.3701], ["Si", 0.1667, 0.3333, 0.3701], ["Si", 0.3333, 0.6667, 0.3701], ["Si", 0.3333, 0.1667, 0.3701], ["Si", 0.5, 0.5, 0.3701], ["Si", 0.6667, 0.8333, 0.3701], ["Si", 0.5, 1.0, 0.3701], ["Si", 0.6667, 0.3333, 0.3701], ["Si", 0.8333, 0.6667, 0.3701], ["Si", 0.8333, 0.1667, 0.3701], ["C", 0.1667, 0.6667, 0.3566], ["C", 0.3333, 0.0, 0.3566], ["C", 0.1667, 0.1667, 0.3566], ["C", 0.3333, 0.5, 0.3566], ["C", 0.5, 0.8333, 0.3566], ["C", 0.5, 0.3333, 0.3566], ["C", 0.6667, 0.6667, 0.3566], ["C", 0.8333, 0.0, 0.3566], ["C", 0.6667, 0.1667, 0.3566], ["C", 0.8333, 0.5, 0.3566], ["C", 0.0, 0.8333, 0.3566], ["C", 0.0, 0.3333, 0.3566], ["H", 0.1667, 0.6667, 0.3338], ["H", 0.3333, 0.0, 0.3338], ["H", 0.1667, 0.1667, 0.3338], ["H", 0.3333, 0.5, 0.3338], ["H", 0.5, 0.8333, 0.3338], ["H", 0.5, 0.3333, 0.3338], ["H", 0.6667, 0.6667, 0.3338], ["H", 0.8333, 0.0, 0.3338], ["H", 0.6667, 0.1667, 0.3338], ["H", 0.8333, 0.5, 0.3338], ["H", 0.0, 0.8333, 0.3338], ["H", 0.0, 0.3333, 0.3338], ["Si", 0.0003, 0.5017, 0.9983], ["Si", 0.1722, 0.8377, 0.9991], ["Si", 0.0024, 0.9996, 0.9999], ["Si", 0.1654, 0.3318, 0.9989], ["Si", 0.3349, 0.6674, 0.0002], ["Si", 0.3346, 0.1723, 0.9994], ["Si", 0.5008, 0.5035, 0.9987], ["Si", 0.6727, 0.8348, 0.0009], ["Si", 0.5036, 0.0001, 0.9992], ["Si", 0.6671, 0.3362, 0.9972], ["Si", 0.833, 0.6676, 0.9994], ["Si", 0.8354, 0.1686, 0.0004], ["C", 0.1675, 0.6683, 0.013], ["C", 0.3376, 0.0038, 0.013], ["C", 0.1667, 0.1675, 0.0135], ["C", 0.3322, 0.4991, 0.0131], ["C", 0.5024, 0.8343, 0.0136], ["C", 0.5027, 0.3369, 0.0128], ["C", 0.668, 0.6669, 0.0141], ["C", 0.8375, 0.0031, 0.014], ["C", 0.6675, 0.1692, 0.0126], ["C", 0.8335, 0.5002, 0.0125], ["C", 0.0023, 0.8335, 0.0132], ["C", 0.0012, 0.336, 0.0134], ["Si", 0.1664, 0.6667, 0.0532], ["Si", 0.3342, 0.0007, 0.0532], ["Si", 0.1666, 0.167, 0.0534], ["Si", 0.333, 0.4995, 0.0532], ["Si", 0.5002, 0.8335, 0.0536], ["Si", 0.501, 0.3342, 0.0529], ["Si", 0.6668, 0.6662, 0.0536], ["Si", 0.8344, 0.0007, 0.0538], ["Si", 0.6665, 0.1675, 0.0531], ["Si", 0.833, 0.4996, 0.0529], ["Si", 0.0004, 0.8332, 0.0533], ["Si", 0.0005, 0.3341, 0.0533], ["C", 0.1667, 0.5, 0.0671], ["C", 0.3333, 0.8333, 0.0671], ["C", 0.1667, 1.0, 0.0671], ["C", 0.3333, 0.3333, 0.0671], ["C", 0.5, 0.6667, 0.0671], ["C", 0.5, 0.1667, 0.0671], ["C", 0.6667, 0.5, 0.0671], ["C", 0.8333, 0.8333, 0.0671], ["C", 0.6667, 1.0, 0.0671], ["C", 0.8333, 0.3333, 0.0671], ["C", 0.0, 0.6667, 0.0671], ["C", 0.0, 0.1667, 0.0671], ["Si", 0.1667, 0.5, 0.1075], ["Si", 0.3333, 0.8333, 0.1075], ["Si", 0.1667, 1.0, 0.1075], ["Si", 0.3333, 0.3333, 0.1075], ["Si", 0.5, 0.6667, 0.1075], ["Si", 0.5, 0.1667, 0.1075], ["Si", 0.6667, 0.5, 0.1075], ["Si", 0.8333, 0.8333, 0.1075], ["Si", 0.6667, 1.0, 0.1075], ["Si", 0.8333, 0.3333, 0.1075], ["Si", 0.0, 0.6667, 0.1075], ["Si", 0.0, 0.1667, 0.1075], ["C", 0.1667, 0.6667, 0.121], ["C", 0.3333, 0.0, 0.121], ["C", 0.1667, 0.1667, 0.121], ["C", 0.3333, 0.5, 0.121], ["C", 0.5, 0.8333, 0.121], ["C", 0.5, 0.3333, 0.121], ["C", 0.6667, 0.6667, 0.121], ["C", 0.8333, 0.0, 0.121], ["C", 0.6667, 0.1667, 0.121], ["C", 0.8333, 0.5, 0.121], ["C", 0.0, 0.8333, 0.121], ["C", 0.0, 0.3333, 0.121], ["Si", 0.1667, 0.6667, 0.1613], ["Si", 0.3333, 0.0, 0.1613], ["Si", 0.1667, 0.1667, 0.1613], ["Si", 0.3333, 0.5, 0.1613], ["Si", 0.5, 0.8333, 0.1613], ["Si", 0.5, 0.3333, 0.1613], ["Si", 0.6667, 0.6667, 0.1613], ["Si", 0.8333, 0.0, 0.1613], ["Si", 0.6667, 0.1667, 0.1613], ["Si", 0.8333, 0.5, 0.1613], ["Si", 0.0, 0.8333, 0.1613], ["Si", 0.0, 0.3333, 0.1613], ["C", 1.0, 0.5, 0.1746], ["C", 0.1667, 0.8333, 0.1746], ["C", 0.0, 0.0, 0.1746], ["C", 0.1667, 0.3333, 0.1746], ["C", 0.3333, 0.6667, 0.1746], ["C", 0.3333, 0.1667, 0.1746], ["C", 0.5, 0.5, 0.1746], ["C", 0.6667, 0.8333, 0.1746], ["C", 0.5, 1.0, 0.1746], ["C", 0.6667, 0.3333, 0.1746], ["C", 0.8333, 0.6667, 0.1746], ["C", 0.8333, 0.1667, 0.1746], ["Si", 1.0, 0.5, 0.215], ["Si", 0.1667, 0.8333, 0.215], ["Si", 0.0, 0.0, 0.215], ["Si", 0.1667, 0.3333, 0.215], ["Si", 0.3333, 0.6667, 0.215], ["Si", 0.3333, 0.1667, 0.215], ["Si", 0.5, 0.5, 0.215], ["Si", 0.6667, 0.8333, 0.215], ["Si", 0.5, 1.0, 0.215], ["Si", 0.6667, 0.3333, 0.215], ["Si", 0.8333, 0.6667, 0.215], ["Si", 0.8333, 0.1667, 0.215], ["C", 0.1667, 0.6667, 0.2285], ["C", 0.3333, 0.0, 0.2285], ["C", 0.1667, 0.1667, 0.2285], ["C", 0.3333, 0.5, 0.2285], ["C", 0.5, 0.8333, 0.2285], ["C", 0.5, 0.3333, 0.2285], ["C", 0.6667, 0.6667, 0.2285], ["C", 0.8333, 0.0, 0.2285], ["C", 0.6667, 0.1667, 0.2285], ["C", 0.8333, 0.5, 0.2285], ["C", 0.0, 0.8333, 0.2285], ["C", 0.0, 0.3333, 0.2285], ["H", 0.1667, 0.6667, 0.2513], ["H", 0.3333, 0.0, 0.2513], ["H", 0.1667, 0.1667, 0.2513], ["H", 0.3333, 0.5, 0.2513], ["H", 0.5, 0.8333, 0.2513], ["H", 0.5, 0.3333, 0.2513], ["H", 0.6667, 0.6667, 0.2513], ["H", 0.8333, 0.0, 0.2513], ["H", 0.6667, 0.1667, 0.2513], ["H", 0.8333, 0.5, 0.2513], ["H", 0.0, 0.8333, 0.2513], ["H", 0.0, 0.3333, 0.2513], ["O", 0.6133, 0.706, 0.9095], ["O", 0.2896, 0.7761, 0.8143], ["Dy", 0.2732, 0.78, 0.8746], ["In", 0.0956, 0.8425, 0.8118], ["Dy", 0.0016, 0.3486, 0.6515], ["O", 0.4911, 0.7886, 0.8622], ["O", 0.7663, 0.5565, 0.6748], ["In", 0.9497, 0.1083, 0.9369], ["In", 0.5683, 0.2834, 0.8697], ["O", 0.9417, 0.3196, 0.7003], ["O", 0.8243, 0.673, 0.6213], ["O", 0.332, 0.1797, 0.9653], ["Dy", 0.758, 0.2449, 0.9289], ["Dy", 0.6541, 0.5334, 0.9317], ["O", 0.1531, 0.2605, 0.671], ["In", 0.8835, 0.6026, 0.8631], ["O", 0.5318, 0.4323, 0.8916], ["Dy", 0.4299, 0.5593, 0.8806], ["O", 0.6828, 0.1912, 0.6696], ["Dy", 0.3734, 0.0531, 0.9378], ["O", 0.5055, 0.514, 0.9646], ["O", 0.0915, 0.8146, 0.8557], ["O", 0.3103, 0.3173, 0.7851], ["O", 0.9993, 0.0052, 0.6195], ["O", 0.5459, 0.3731, 0.822], ["In", 0.3134, 0.2695, 0.8285], ["O", 0.3294, 0.6689, 0.6205], ["O", 0.5051, 0.8285, 0.7678], ["O", 0.9674, 0.9634, 0.907], ["O", 0.8821, 0.5234, 0.7254], ["O", 0.7304, 0.0229, 0.9147], ["Dy", 0.6652, 0.0752, 0.7711], ["O", 0.639, 0.7033, 0.7069], ["O", 0.832, 0.6685, 0.9648], ["O", 0.8425, 0.1772, 0.6204], ["O", 0.9992, 0.3102, 0.9146], ["Dy", 0.0058, 0.8108, 0.9346], ["O", 0.7709, 0.7139, 0.8484], ["O", 0.099, 0.8064, 0.7683], ["Dy", 0.5085, 0.2976, 0.7716], ["O", 0.2097, 0.4074, 0.7287], ["O", 0.1581, 0.1074, 0.717], ["O", 0.701, 0.9946, 0.812], ["O", 0.3267, 0.1789, 0.6215], ["O", 0.5518, 0.1671, 0.9078], ["O", 0.069, 0.826, 0.6813], ["Dy", 0.7535, 0.8912, 0.8804], ["O", 0.1527, 0.3502, 0.6175], ["In", 0.321, 0.3621, 0.6404], ["In", 0.3074, 0.8253, 0.7684], ["O", 0.4588, 0.445, 0.6741], ["O", 0.6851, 0.8394, 0.9669], ["In", 0.6252, 0.5988, 0.8131], ["O", 0.3372, 0.6684, 0.9655], ["O", 0.434, 0.0595, 0.7646], ["O", 0.8777, 0.0063, 0.6771], ["O", 0.2419, 0.3516, 0.8618], ["O", 0.8349, 0.1694, 0.9657], ["O", 0.6857, 0.5539, 0.7706], ["O", 0.1531, 0.3227, 0.9641], ["Dy", 0.1285, 0.0234, 0.8719], ["O", 0.0493, 0.3308, 0.816], ["O", 0.1109, 0.0421, 0.8202], ["Dy", 0.7229, 0.2769, 0.7115], ["O", 0.6514, 0.3388, 0.6202], ["O", 0.3053, 0.6352, 0.9083], ["Dy", 0.1026, 0.5416, 0.7166], ["Dy", 0.6431, 0.6471, 0.6543], ["In", 0.5093, 0.1793, 0.6468], ["Dy", 0.5321, 0.8158, 0.9376], ["Dy", 0.8802, 0.5349, 0.7718], ["O", 0.2164, 0.9134, 0.9053], ["O", 0.1837, 0.8513, 0.9645], ["Dy", 0.3077, 0.7981, 0.6526], ["O", 0.5282, 0.343, 0.7246], ["O", 0.003, 0.9916, 0.965], ["Dy", 0.2242, 0.9457, 0.7144], ["O", 0.6679, 0.8292, 0.6212], ["O", 0.6693, 0.3386, 0.962], ["In", 0.705, 0.5644, 0.7178], ["O", 0.9444, 0.6053, 0.8165], ["O", 0.9804, 0.497, 0.6205], ["O", 0.8693, 0.6264, 0.907], ["O", 0.5066, 0.8354, 0.6735], ["In", 0.5133, 0.7859, 0.8157], ["O", 0.9354, 0.0898, 0.859], ["O", 0.5019, 0.5133, 0.6181], ["In", 0.1153, 0.5541, 0.8163], ["Dy", 0.5349, 0.8211, 0.7184], ["In", 0.143, 0.3493, 0.7713], ["Dy", 0.0148, 0.3248, 0.8678], ["In", 0.9605, 0.6449, 0.6514], ["O", 0.2924, 0.7753, 0.7228], ["Dy", 0.7011, 0.0038, 0.6518], ["O", 0.7221, 0.3012, 0.7657], ["O", 0.1178, 0.5632, 0.8606], ["O", 0.3547, 0.1385, 0.8569], ["In", 0.3236, 0.3221, 0.7069], ["O", 0.1526, 0.8233, 0.6223], ["O", 0.3462, 0.0517, 0.6758], ["Dy", 0.9575, 0.1355, 0.716], ["O", 0.4944, 0.9963, 0.6222], ["O", 0.7012, 0.0571, 0.7254], ["O", 0.9406, 0.1519, 0.7654], ["O", 0.0014, 0.5022, 0.9635], ["Dy", 0.9336, 0.0893, 0.8125], ["O", 0.1157, 0.5841, 0.6705], ["O", 0.1064, 0.5323, 0.7702], ["Dy", 0.0855, 0.0221, 0.6599], ["O", 0.5076, 0.9941, 0.9638], ["O", 0.7969, 0.3696, 0.8684], ["In", 0.165, 0.4962, 0.9404]]}, "structure_after_r2scan": {"lattice_angstrom": [[9.228, 5.328, 0.0], [-9.228, 5.328, 0.0], [0.0, 0.0, 46.838]], "sites_fractional": [["Si", 0.9944, 0.4994, 0.5858], ["Si", 0.1616, 0.8307, 0.5875], ["Si", 0.9971, 0.0004, 0.5851], ["Si", 0.163, 0.3356, 0.5831], ["Si", 0.3308, 0.6647, 0.5859], ["Si", 0.3295, 0.1675, 0.5857], ["Si", 0.5011, 0.5031, 0.584], ["Si", 0.6659, 0.8317, 0.5861], ["Si", 0.4979, 0.9962, 0.5864], ["Si", 0.6618, 0.3323, 0.5865], ["Si", 0.8309, 0.6681, 0.5867], ["Si", 0.8331, 0.1678, 0.5858], ["C", 0.1628, 0.6655, 0.5724], ["C", 0.3302, 0.9987, 0.5736], ["C", 0.1644, 0.1673, 0.5715], ["C", 0.3322, 0.5001, 0.571], ["C", 0.4981, 0.8315, 0.5722], ["C", 0.4959, 0.3322, 0.5717], ["C", 0.6666, 0.6675, 0.5714], ["C", 0.8299, 0.9996, 0.5718], ["C", 0.6634, 0.1647, 0.5726], ["C", 0.8284, 0.4995, 0.5725], ["C", 0.9978, 0.8322, 0.5723], ["C", 0.9958, 0.334, 0.5712], ["Si", 0.1661, 0.6669, 0.5321], ["Si", 0.3329, 0.9998, 0.5323], ["Si", 0.1669, 0.167, 0.5314], ["Si", 0.3337, 0.5006, 0.5312], ["Si", 0.5002, 0.8335, 0.5319], ["Si", 0.4996, 0.3332, 0.5316], ["Si", 0.6675, 0.6674, 0.5315], ["Si", 0.8327, 0.0001, 0.5317], ["Si", 0.6664, 0.1664, 0.5321], ["Si", 0.8327, 0.5003, 0.5321], ["Si", 0.9999, 0.8329, 0.532], ["Si", 0.9992, 0.3338, 0.5313], ["C", 0.1667, 0.5, 0.518], ["C", 0.3333, 0.8333, 0.518], ["C", 0.1667, 1.0, 0.518], ["C", 0.3333, 0.3333, 0.518], ["C", 0.5, 0.6667, 0.518], ["C", 0.5, 0.1667, 0.518], ["C", 0.6667, 0.5, 0.518], ["C", 0.8333, 0.8333, 0.518], ["C", 0.6667, 1.0, 0.518], ["C", 0.8333, 0.3333, 0.518], ["C", 0.0, 0.6667, 0.518], ["C", 0.0, 0.1667, 0.518], ["Si", 0.1667, 0.5, 0.4776], ["Si", 0.3333, 0.8333, 0.4776], ["Si", 0.1667, 1.0, 0.4776], ["Si", 0.3333, 0.3333, 0.4776], ["Si", 0.5, 0.6667, 0.4776], ["Si", 0.5, 0.1667, 0.4776], ["Si", 0.6667, 0.5, 0.4776], ["Si", 0.8333, 0.8333, 0.4776], ["Si", 0.6667, 1.0, 0.4776], ["Si", 0.8333, 0.3333, 0.4776], ["Si", 0.0, 0.6667, 0.4776], ["Si", 0.0, 0.1667, 0.4776], ["C", 0.1667, 0.6667, 0.4641], ["C", 0.3333, 0.0, 0.4641], ["C", 0.1667, 0.1667, 0.4641], ["C", 0.3333, 0.5, 0.4641], ["C", 0.5, 0.8333, 0.4641], ["C", 0.5, 0.3333, 0.4641], ["C", 0.6667, 0.6667, 0.4641], ["C", 0.8333, 0.0, 0.4641], ["C", 0.6667, 0.1667, 0.4641], ["C", 0.8333, 0.5, 0.4641], ["C", 0.0, 0.8333, 0.4641], ["C", 0.0, 0.3333, 0.4641], ["Si", 0.1667, 0.6667, 0.4238], ["Si", 0.3333, 0.0, 0.4238], ["Si", 0.1667, 0.1667, 0.4238], ["Si", 0.3333, 0.5, 0.4238], ["Si", 0.5, 0.8333, 0.4238], ["Si", 0.5, 0.3333, 0.4238], ["Si", 0.6667, 0.6667, 0.4238], ["Si", 0.8333, 0.0, 0.4238], ["Si", 0.6667, 0.1667, 0.4238], ["Si", 0.8333, 0.5, 0.4238], ["Si", 0.0, 0.8333, 0.4238], ["Si", 0.0, 0.3333, 0.4238], ["C", 1.0, 0.5, 0.4105], ["C", 0.1667, 0.8333, 0.4105], ["C", 0.0, 0.0, 0.4105], ["C", 0.1667, 0.3333, 0.4105], ["C", 0.3333, 0.6667, 0.4105], ["C", 0.3333, 0.1667, 0.4105], ["C", 0.5, 0.5, 0.4105], ["C", 0.6667, 0.8333, 0.4105], ["C", 0.5, 1.0, 0.4105], ["C", 0.6667, 0.3333, 0.4105], ["C", 0.8333, 0.6667, 0.4105], ["C", 0.8333, 0.1667, 0.4105], ["Si", 1.0, 0.5, 0.3701], ["Si", 0.1667, 0.8333, 0.3701], ["Si", 0.0, 0.0, 0.3701], ["Si", 0.1667, 0.3333, 0.3701], ["Si", 0.3333, 0.6667, 0.3701], ["Si", 0.3333, 0.1667, 0.3701], ["Si", 0.5, 0.5, 0.3701], ["Si", 0.6667, 0.8333, 0.3701], ["Si", 0.5, 1.0, 0.3701], ["Si", 0.6667, 0.3333, 0.3701], ["Si", 0.8333, 0.6667, 0.3701], ["Si", 0.8333, 0.1667, 0.3701], ["C", 0.1667, 0.6667, 0.3566], ["C", 0.3333, 0.0, 0.3566], ["C", 0.1667, 0.1667, 0.3566], ["C", 0.3333, 0.5, 0.3566], ["C", 0.5, 0.8333, 0.3566], ["C", 0.5, 0.3333, 0.3566], ["C", 0.6667, 0.6667, 0.3566], ["C", 0.8333, 0.0, 0.3566], ["C", 0.6667, 0.1667, 0.3566], ["C", 0.8333, 0.5, 0.3566], ["C", 0.0, 0.8333, 0.3566], ["C", 0.0, 0.3333, 0.3566], ["H", 0.1667, 0.6667, 0.3338], ["H", 0.3333, 0.0, 0.3338], ["H", 0.1667, 0.1667, 0.3338], ["H", 0.3333, 0.5, 0.3338], ["H", 0.5, 0.8333, 0.3338], ["H", 0.5, 0.3333, 0.3338], ["H", 0.6667, 0.6667, 0.3338], ["H", 0.8333, 0.0, 0.3338], ["H", 0.6667, 0.1667, 0.3338], ["H", 0.8333, 0.5, 0.3338], ["H", 0.0, 0.8333, 0.3338], ["H", 0.0, 0.3333, 0.3338], ["Si", 0.0024, 0.5013, 0.998], ["Si", 0.1733, 0.8365, 0.9991], ["Si", 0.004, 0.9987, 0.9994], ["Si", 0.1683, 0.3315, 0.999], ["Si", 0.336, 0.6664, 0.9999], ["Si", 0.3366, 0.1713, 0.9989], ["Si", 0.5026, 0.5035, 0.9983], ["Si", 0.6745, 0.8348, 0.0006], ["Si", 0.5048, 0.9983, 0.9988], ["Si", 0.6693, 0.3351, 0.9968], ["Si", 0.8343, 0.6667, 0.9992], ["Si", 0.8368, 0.1674, 0.9997], ["C", 0.1678, 0.6664, 0.0129], ["C", 0.3381, 0.0019, 0.0129], ["C", 0.1675, 0.1653, 0.0133], ["C", 0.3332, 0.4978, 0.0133], ["C", 0.5028, 0.8322, 0.0135], ["C", 0.5032, 0.3352, 0.0125], ["C", 0.6683, 0.6655, 0.0139], ["C", 0.8383, 0.0018, 0.0138], ["C", 0.6679, 0.1671, 0.0123], ["C", 0.8341, 0.4984, 0.0123], ["C", 0.0023, 0.8315, 0.0131], ["C", 0.0013, 0.334, 0.0131], ["Si", 0.1669, 0.6668, 0.0532], ["Si", 0.3348, 0.001, 0.0531], ["Si", 0.1672, 0.167, 0.0533], ["Si", 0.3338, 0.4998, 0.0533], ["Si", 0.5007, 0.8336, 0.0535], ["Si", 0.5015, 0.3345, 0.0528], ["Si", 0.6672, 0.6665, 0.0536], ["Si", 0.8351, 0.001, 0.0536], ["Si", 0.667, 0.1675, 0.0529], ["Si", 0.8337, 0.4998, 0.0528], ["Si", 0.0008, 0.8333, 0.0533], ["Si", 0.0009, 0.3342, 0.0532], ["C", 0.1667, 0.5, 0.0671], ["C", 0.3333, 0.8333, 0.0671], ["C", 0.1667, 1.0, 0.0671], ["C", 0.3333, 0.3333, 0.0671], ["C", 0.5, 0.6667, 0.0671], ["C", 0.5, 0.1667, 0.0671], ["C", 0.6667, 0.5, 0.0671], ["C", 0.8333, 0.8333, 0.0671], ["C", 0.6667, 1.0, 0.0671], ["C", 0.8333, 0.3333, 0.0671], ["C", 0.0, 0.6667, 0.0671], ["C", 0.0, 0.1667, 0.0671], ["Si", 0.1667, 0.5, 0.1075], ["Si", 0.3333, 0.8333, 0.1075], ["Si", 0.1667, 1.0, 0.1075], ["Si", 0.3333, 0.3333, 0.1075], ["Si", 0.5, 0.6667, 0.1075], ["Si", 0.5, 0.1667, 0.1075], ["Si", 0.6667, 0.5, 0.1075], ["Si", 0.8333, 0.8333, 0.1075], ["Si", 0.6667, 1.0, 0.1075], ["Si", 0.8333, 0.3333, 0.1075], ["Si", 0.0, 0.6667, 0.1075], ["Si", 0.0, 0.1667, 0.1075], ["C", 0.1667, 0.6667, 0.121], ["C", 0.3333, 0.0, 0.121], ["C", 0.1667, 0.1667, 0.121], ["C", 0.3333, 0.5, 0.121], ["C", 0.5, 0.8333, 0.121], ["C", 0.5, 0.3333, 0.121], ["C", 0.6667, 0.6667, 0.121], ["C", 0.8333, 0.0, 0.121], ["C", 0.6667, 0.1667, 0.121], ["C", 0.8333, 0.5, 0.121], ["C", 0.0, 0.8333, 0.121], ["C", 0.0, 0.3333, 0.121], ["Si", 0.1667, 0.6667, 0.1613], ["Si", 0.3333, 0.0, 0.1613], ["Si", 0.1667, 0.1667, 0.1613], ["Si", 0.3333, 0.5, 0.1613], ["Si", 0.5, 0.8333, 0.1613], ["Si", 0.5, 0.3333, 0.1613], ["Si", 0.6667, 0.6667, 0.1613], ["Si", 0.8333, 0.0, 0.1613], ["Si", 0.6667, 0.1667, 0.1613], ["Si", 0.8333, 0.5, 0.1613], ["Si", 0.0, 0.8333, 0.1613], ["Si", 0.0, 0.3333, 0.1613], ["C", 1.0, 0.5, 0.1746], ["C", 0.1667, 0.8333, 0.1746], ["C", 0.0, 0.0, 0.1746], ["C", 0.1667, 0.3333, 0.1746], ["C", 0.3333, 0.6667, 0.1746], ["C", 0.3333, 0.1667, 0.1746], ["C", 0.5, 0.5, 0.1746], ["C", 0.6667, 0.8333, 0.1746], ["C", 0.5, 1.0, 0.1746], ["C", 0.6667, 0.3333, 0.1746], ["C", 0.8333, 0.6667, 0.1746], ["C", 0.8333, 0.1667, 0.1746], ["Si", 1.0, 0.5, 0.215], ["Si", 0.1667, 0.8333, 0.215], ["Si", 0.0, 0.0, 0.215], ["Si", 0.1667, 0.3333, 0.215], ["Si", 0.3333, 0.6667, 0.215], ["Si", 0.3333, 0.1667, 0.215], ["Si", 0.5, 0.5, 0.215], ["Si", 0.6667, 0.8333, 0.215], ["Si", 0.5, 1.0, 0.215], ["Si", 0.6667, 0.3333, 0.215], ["Si", 0.8333, 0.6667, 0.215], ["Si", 0.8333, 0.1667, 0.215], ["C", 0.1667, 0.6667, 0.2285], ["C", 0.3333, 0.0, 0.2285], ["C", 0.1667, 0.1667, 0.2285], ["C", 0.3333, 0.5, 0.2285], ["C", 0.5, 0.8333, 0.2285], ["C", 0.5, 0.3333, 0.2285], ["C", 0.6667, 0.6667, 0.2285], ["C", 0.8333, 0.0, 0.2285], ["C", 0.6667, 0.1667, 0.2285], ["C", 0.8333, 0.5, 0.2285], ["C", 0.0, 0.8333, 0.2285], ["C", 0.0, 0.3333, 0.2285], ["H", 0.1667, 0.6667, 0.2513], ["H", 0.3333, 0.0, 0.2513], ["H", 0.1667, 0.1667, 0.2513], ["H", 0.3333, 0.5, 0.2513], ["H", 0.5, 0.8333, 0.2513], ["H", 0.5, 0.3333, 0.2513], ["H", 0.6667, 0.6667, 0.2513], ["H", 0.8333, 0.0, 0.2513], ["H", 0.6667, 0.1667, 0.2513], ["H", 0.8333, 0.5, 0.2513], ["H", 0.0, 0.8333, 0.2513], ["H", 0.0, 0.3333, 0.2513], ["O", 0.613, 0.6937, 0.9093], ["O", 0.2943, 0.7593, 0.8129], ["Dy", 0.2777, 0.7641, 0.8744], ["In", 0.1035, 0.8193, 0.8116], ["Dy", 0.0088, 0.3421, 0.6506], ["O", 0.4956, 0.7723, 0.8613], ["O", 0.7588, 0.5381, 0.6737], ["In", 0.9334, 0.0845, 0.9359], ["In", 0.5686, 0.27, 0.8699], ["O", 0.9443, 0.3044, 0.6982], ["O", 0.8261, 0.6714, 0.6217], ["O", 0.336, 0.1755, 0.9647], ["Dy", 0.7642, 0.2458, 0.928], ["Dy", 0.6538, 0.5222, 0.9316], ["O", 0.1596, 0.2419, 0.6712], ["In", 0.881, 0.5847, 0.8634], ["O", 0.5338, 0.4215, 0.8913], ["Dy", 0.426, 0.5435, 0.8805], ["O", 0.6647, 0.1658, 0.6711], ["Dy", 0.3734, 0.0441, 0.9375], ["O", 0.506, 0.5128, 0.9642], ["O", 0.0924, 0.7891, 0.8559], ["O", 0.3122, 0.2944, 0.7852], ["O", 0.9972, 0.0045, 0.619], ["O", 0.548, 0.3555, 0.8225], ["In", 0.3145, 0.247, 0.8287], ["O", 0.3278, 0.6603, 0.6201], ["O", 0.5128, 0.8129, 0.767], ["O", 0.9612, 0.9412, 0.9065], ["O", 0.8899, 0.5095, 0.7247], ["O", 0.7274, 0.0114, 0.9135], ["Dy", 0.6787, 0.0602, 0.7709], ["O", 0.6629, 0.7045, 0.7083], ["O", 0.8302, 0.6637, 0.9646], ["O", 0.8419, 0.1744, 0.6207], ["O", 0.0008, 0.2972, 0.9143], ["Dy", 0.0061, 0.797, 0.9345], ["O", 0.7694, 0.695, 0.8482], ["O", 0.1059, 0.7885, 0.7673], ["Dy", 0.515, 0.2797, 0.7716], ["O", 0.2036, 0.3818, 0.7281], ["O", 0.1644, 0.0922, 0.7184], ["O", 0.7081, 0.9699, 0.8118], ["O", 0.3252, 0.1726, 0.6219], ["O", 0.5549, 0.1594, 0.9083], ["O", 0.0498, 0.8077, 0.6812], ["Dy", 0.7484, 0.8751, 0.879], ["O", 0.159, 0.3452, 0.6179], ["In", 0.3281, 0.3596, 0.6413], ["In", 0.3185, 0.8169, 0.7673], ["O", 0.4565, 0.4551, 0.6763], ["O", 0.6876, 0.8399, 0.9666], ["In", 0.631, 0.5789, 0.8127], ["O", 0.3368, 0.6645, 0.9653], ["O", 0.4517, 0.0479, 0.7669], ["O", 0.8828, 0.9936, 0.6758], ["O", 0.2446, 0.3301, 0.8621], ["O", 0.8347, 0.1649, 0.965], ["O", 0.6919, 0.5344, 0.7713], ["O", 0.1595, 0.3218, 0.9645], ["Dy", 0.1273, 0.9992, 0.8717], ["O", 0.0516, 0.3073, 0.8158], ["O", 0.1135, 0.0158, 0.8207], ["Dy", 0.7283, 0.2606, 0.7119], ["O", 0.6481, 0.3272, 0.6207], ["O", 0.3091, 0.6263, 0.9085], ["Dy", 0.1079, 0.5241, 0.7162], ["Dy", 0.6469, 0.6505, 0.6552], ["In", 0.5035, 0.163, 0.6465], ["Dy", 0.5309, 0.8047, 0.9372], ["Dy", 0.8875, 0.5165, 0.7713], ["O", 0.2164, 0.8974, 0.9052], ["O", 0.1842, 0.8476, 0.9645], ["Dy", 0.3131, 0.7881, 0.6524], ["O", 0.5331, 0.3284, 0.7245], ["O", 0.0043, 0.9864, 0.9646], ["Dy", 0.2057, 0.9157, 0.7133], ["O", 0.6689, 0.8259, 0.6207], ["O", 0.6719, 0.3358, 0.9616], ["In", 0.7097, 0.5487, 0.7169], ["O", 0.9499, 0.584, 0.8165], ["O", 0.9823, 0.491, 0.6207], ["O", 0.871, 0.6064, 0.9078], ["O", 0.5145, 0.8126, 0.6721], ["In", 0.5164, 0.7663, 0.8144], ["O", 0.9394, 0.0709, 0.8586], ["O", 0.5058, 0.5115, 0.6189], ["In", 0.1215, 0.5341, 0.8157], ["Dy", 0.5449, 0.8101, 0.7176], ["In", 0.1437, 0.3253, 0.771], ["Dy", 0.0199, 0.3051, 0.8675], ["In", 0.956, 0.6309, 0.6515], ["O", 0.297, 0.762, 0.7218], ["Dy", 0.7072, 0.9972, 0.6518], ["O", 0.7303, 0.2853, 0.7647], ["O", 0.1418, 0.5442, 0.8596], ["O", 0.3557, 0.1172, 0.8573], ["In", 0.3271, 0.3048, 0.707], ["O", 0.1553, 0.8226, 0.6228], ["O", 0.331, 0.0238, 0.6741], ["Dy", 0.9669, 0.1225, 0.7143], ["O", 0.4947, 0.9861, 0.622], ["O", 0.7079, 0.043, 0.7247], ["O", 0.9401, 0.1306, 0.7647], ["O", 0.0028, 0.4998, 0.963], ["Dy", 0.9405, 0.0674, 0.812], ["O", 0.1205, 0.5754, 0.6705], ["O", 0.1084, 0.5088, 0.7698], ["Dy", 0.0952, 0.0088, 0.6571], ["O", 0.5068, 0.9875, 0.9637], ["O", 0.8005, 0.3552, 0.8693], ["In", 0.1647, 0.4867, 0.9404]]}, "definitions": "The barrier for holes is the channel's valence edge less the insulator's, and that for electrons is the insulator's conduction edge less the channel's. By our own rule, the glass's valence edge passes over one filled level for every 20 anions, which in oxides usually puts it 0.2 to 0.7 eV under the highest, and with nitrogen can put it further. Its conduction edge passes over up to as many empty levels that are spread over fewer than ten atoms.", "run_times": ["r²SCAN and HSE06 on the channel's crystal in our DFT code (8 atoms): 8 s on 16 vCPUs (Intel Xeon).", "melt, quench and vibrations of the glass with PET-MAD, 6 runs (105 atoms): 1,919 to 2,367 s each on 4 vCPUs (AMD EPYC).", "r²SCAN relaxation of the glass in our DFT code, 6 runs (105 atoms): 134 to 602 s each on 16 vCPUs (AMD EPYC, Intel Xeon).", "levels of the glass in our DFT code, once with HSE06 and twice with dielectric-dependent PBE0, 6 runs (105 atoms): 254 to 641 s each on 16 vCPUs (AMD EPYC, Intel Xeon).", "melt and quench of the insulator on the channel with PET-MAD, 10 runs (280 atoms): 1,009 to 1,487 s each on 16 vCPUs (AMD EPYC).", "r²SCAN relaxation of the stack in our DFT code, 10 runs (376 atoms): 245 to 602 s each on 16 vCPUs (AMD EPYC, Intel Xeon)."]}